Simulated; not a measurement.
{"formula": "PbFeCl5", "space_group": "C2/c", "property": "effective masses", "method": {"name": "r²SCAN+U+rVV10 without spin–orbit coupling or phonons, as the bare bands' conductivity masses, averaged over each edge's carriers at 300 K", "program": "The DFT code and BoltzTraP2 26.3.1"}, "notes": ["A carrier's mass is the harmonic mean over directions.", "The distance to the next band is the least at one k-point, among the states within 0.1 eV of the edge.", "Spin–orbit coupling on its heavy atoms can change the masses markedly.", "The moments are held in their order, which a real crystal may have lost at 300 K. Another order, even of nearly the same energy, can halve or double a heavy mass.", "Values are capped at 50 mₑ. A heavier mass is only rough, and the interpolation's noise can make it far too light.", "These masses can depend strongly on the U, and with the same U two codes differed by a quarter in one of our tests. Real carriers in such a crystal may hop as small polarons, which are left out.", "Coordinates of k are in the reciprocal axes of the conventional cell.", "The remaining notes are on the crystal's structure and ground state.", "In our tests on five chlorides and bromides, the gap in r²SCAN with a U was up to 1.5 eV too narrow.", "r²SCAN+U+rVV10 can choose the wrong magnetic order, or give one to a crystal that really has none."], "caution": "Some of these results are doubtful; see the notes after them.", "structure": {"cell": {"a": 10.46, "b": 9.281, "c": 10.541, "beta": 119.45}, "sites": [["Pb", "4a", 0, 0, 0], ["Fe", "4e", 0, 0.4323, 0.25], ["Cl", "4e", 0, 0.9125, 0.25], ["Cl", "8f", 0.0395, 0.3038, 0.4432], ["Cl", "8f", 0.1912, 0.4241, 0.8188]], "relaxed_in": "r²SCAN+U+rVV10 (U = 2.5 eV on Fe)", "starting_structure": "a calculated one from the Alexandria database"}, "values": {"electron_mass_mₑ": 45, "electron_masses_by_direction_mₑ": {"at 3° from a": 29, "along b": 44, "at 3° from the normal to the ab plane": "over 50"}, "electron_density_of_states_mass_mₑ": 17, "effective_density_of_conduction_states_at_300_K_per_cm3": 1.7e+21, "conduction_bottom_at": "zone-boundary point k = (0, 0, 0.5)", "distance_to_the_next_conduction_band_of_its_spin_eV": 0.0, "hole_mass_mₑ": 0.66, "hole_masses_by_direction_mₑ": {"along c": 0.23, "normal to the bc plane": 4.2, "along b": 18}, "hole_density_of_states_mass_mₑ": 2.8, "effective_density_of_valence_states_at_300_K_per_cm3": 1.2e+20, "valence_top_at": "near k = (0, 0.46, 0)", "distance_to_the_next_valence_band_of_its_spin_eV": 0.82}, "ground_state": {"method": "r²SCAN+U+rVV10", "program": "dft", "energy_above_hull_meV_per_atom": 111, "magnetic_order": "antiferromagnetic"}, "notes_on_the_results": {"notes": ["Electrons, whose edge lies at the zone-boundary point k = (0, 0, 0.5): 28.6 mₑ at 3° from a, 43.6 along b and 110 at 3° from the normal to the ab plane, with a harmonic mean of 44.9. Their density-of-states mass, with all bands and valleys, is 16.8 mₑ. At the edge's own wavevector, the next band of its spin lies 0.10 eV higher. Among the states within 0.1 eV of the edge, that vertical distance falls to zero."], "on_the_method": {"known_error": "We have no test on magnets or on bands as narrow as its electrons', whose masses depend strongly on the functional and the U, and whose real carriers often hop as small polarons."}}, "run_times": {"this_property": ["r²SCAN+U+rVV10 single point with band energies, 7 runs (14 atoms, 98 k-points, spin-polarised): from 36 s (bands at 1 k-point) to 2.2 min (bands at 320 k-points) on 16 vCPUs (Intel Xeon), summing to 10 min.", "BoltzTraP2, band interpolation and Boltzmann transport (14 atoms, 12 bands, 708 irreducible k-points): 22 s on 4 vCPUs (Intel Xeon).", "Together these used 2.8 vCPU-hours."]}}